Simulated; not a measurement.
{"formula": "W3MnIr4", "space_group": "I4/mmm", "property": "electric field gradients and quadrupole couplings", "method": {"name": "r²SCAN", "program": "dft", "known_error": "These runs use the DFT code's usual PAW data, as the ground state did."}, "notes": ["The gradients are for atoms at rest. Vzz is the tensor's principal value of largest size. A coupling is the size of eQVzz/h, for the isotope's tabulated quadrupole moment Q (Stone, IAEA, INDC(NDS)-0833, 2021). A site's number counts its element's sites in the structure's order.", "Spin–orbit coupling is left out, which can move the gradients at and beside W and Ir. In our tests it moved some heavy elements' by next to nothing, and Bi's in Bi₂Se₃ by over half.", "We haven't compared a gradient at W1 and W2 with measurement, so the known error doesn't cover it.", "The gradients are those of the magnetic state, whose order, uneven filling of the orbitals or slight distortion can give a site a gradient or an asymmetry that the structure's symmetry forbids. Where it makes a site's atoms differ, the largest is given. An NQR line leaves out the hyperfine field of that order, which would split it.", "The remaining notes are on the crystal's structure and ground state.", "r²SCAN can give a metal moments that are too large, or that the real one lacks, and can choose the wrong order."], "caution": "Some of these results are doubtful; see the notes after them.", "values": {"sites": {"W1": {"Vzz_1e21_V_per_m2": 1.63, "asymmetry": 0.56}, "W2": {"Vzz_1e21_V_per_m2": 6.05, "asymmetry": 0.08}, "Mn": {"Vzz_1e21_V_per_m2": 4.28, "asymmetry": 0.11, "isotope": "55Mn", "quadrupole_coupling_size_MHz": 34.2, "highest_NQR_line_MHz": 10.2}, "Ir": {"Vzz_1e21_V_per_m2": 1.43, "asymmetry": 0.85, "Vzz_axis": "at right angles to c", "isotope": "191Ir", "quadrupole_coupling_size_MHz": 28.3, "highest_NQR_line_MHz": 15.8}}}, "structure": {"cell": {"a": 3.909, "c": 15.265}, "sites": [["W", "2a", 0, 0, 0], ["W", "4e", 0, 0, 0.2541], ["Mn", "2b", 0, 0, 0.5], ["Ir", "8g", 0, 0.5, 0.1231]], "relaxed_in": "r²SCAN", "starting_structure": "a calculated one from the Alexandria database"}, "ground_state": {"method": "r²SCAN", "program": "dft", "energy_above_hull_meV_per_atom": 55, "magnetic_order": "antiferromagnetic"}, "notes_on_the_results": {"notes": ["At Ir, a coarser mesh of k-points changes the gradient by 16%.", "By Löwdin's projections in the DFT code, Ir's d orbitals hold 7.91 electrons, and dxy + dx²−y² − (dxz + dyz)/2 − dz² is −0.02, with z along the axis of Vzz. These counts move charge from anions to cations, so they compare only between sites with like neighbours, and to about 0.03 electron. A positive imbalance makes Vzz more positive, but uneven p orbitals, which aren't counted, often outweigh it.", "The gradient at Ir is less sure than the known error says.", "At W1, W2 and Mn, a coarser mesh of k-points may change the gradient by up to a quarter, or by 0.04 × 10²¹ V/m² where it is small.", "Where the asymmetry is near 1, Vzz's sign and axis say little."]}, "run_times": {"this_property": ["r²SCAN single point with electric field gradients (16 atoms, 864 k-points, spin-polarised): 2.0 min on 16 vCPUs (Intel Xeon).", "r²SCAN single point with electric field gradients on a coarser k-mesh as a check (16 atoms, 400 k-points, spin-polarised): 1.9 min on 16 vCPUs (Intel Xeon).", "r²SCAN single point (16 atoms, 400 k-points, spin-polarised): 94 s on 16 vCPUs (AMD EPYC).", "Together these used 87 vCPU-minutes."]}}